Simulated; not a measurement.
{"formula": "WO3", "space_group": "Pbcm", "property": "core-level shift in X-ray photoemission", "of": {"line": "W 4f", "reference": "tungsten, in space group 229"}, "method": {"name": "r²SCAN without spin–orbit coupling, with a core electron taken out of one atom in a supercell of 64 atoms, and the valence electrons relaxed (ΔSCF). Our own script subtracts the reference crystal's result", "program": "VASP 6.6.1, with our DFT code and pydefect 0.10.1 for a charged supercell's images", "known_error": "In our tests on 16 lines of oxides with a gap, 11 shifts were 0.4 to 1.5 eV above the measured ones, by 1.1 on average, and the others, which were Ti's and those of the narrow-gap Bi₂O₂Se, were up to 0.8 below them."}, "notes": ["The hole leaves the supercell charged. The screening part includes a correction of +0.42 eV for its periodic images, with the electrons' permittivity of 4.7 to 6.0 that our DFT code gives in r²SCAN.", "Counted from the valence band's top, as the known error's measurements of such crystals are too, a shift tells as much of that top as of the atom's charge. Counted from the Fermi level, as most spectra are, the line would lie higher by up to that top's real distance from the conduction band. The top is r²SCAN's, whose error differs between kinds of state, so a small shift between two crystals with unlike tops may be the functional's.", "A positive shift is a higher binding energy than the reference's. The initial-state part is from the level's depth in the ground state, and the screening part is positive where the hole is screened less well than in the reference. Satellites, vibrations and surfaces are left out.", "The level's depth is from the crystal's own cell, and the screening part from two runs of the supercell with the same settings, with the hole and without. There the hole's atom is a species of its own, and the others may have softer PAW files.", "The reference was calculated at its measured structure.", "The remaining notes are on the crystal's structure and ground state.", "A real form can lie above another if it is made at high pressure or temperature. DFT can also misrank two forms, as r²SCAN puts rutile above anatase, and hcp Co above bcc.", "The gap in r²SCAN is typically 20 to 30% too narrow, by our tests."], "caution": "The crystal's structure or ground state is in some doubt; see the notes after the results.", "structure": {"cell": {"a": 3.874, "b": 7.728, "c": 7.461}, "sites": [["W", "4d", 0.0495, 0.2182, 0.25], ["O", "4c", 0.9957, 0.25, 0], ["O", "4d", 0.005, 0.9905, 0.25], ["O", "4d", 0.4958, 0.7374, 0.25]], "relaxed_in": "r²SCAN", "starting_structure": "a calculated one from the Materials Project"}, "values": {"binding_energy_from_the_valence_band_top_eV": 33.3, "binding_energy_shift_eV": 1.9, "initial_state_part_eV": 0.42, "screening_part_eV": 1.48, "counted_from": "the valence band's top", "reference_counted_from": "the Fermi level"}, "ground_state": {"method": "r²SCAN", "program": "our DFT code", "energy_above_hull_meV_per_atom": 7, "magnetic_order": "none"}, "notes_on_the_results": {"notes": ["The remaining notes are on the crystal's structure and ground state.", "The crystal's relaxation began in space group P2_1/c with 16 atoms in the primitive cell, and ended within 0.03 Å of the higher symmetry of space group Pbcm.", "The crystal lies 7 meV per atom above another structure of this formula, a measured one (COD 2106293) in space group P-1."]}, "run_times": {"this_property": ["Our DFT code, r²SCAN DFPT permittivity and Born charges with their ground state (16 atoms, 90 k-points, further k-points of its own for the field's response): 40 s on 16 vCPUs (AMD EPYC).", "pydefect, image-charge correction: 1 s on 4 vCPUs (Intel Xeon).", "Its runs, timed or not, include those on its reference."]}}